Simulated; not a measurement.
{"formula": "Ag2ZnIn2S5", "space_group": "Cm", "property": "effective masses", "method": {"name": "r²SCAN without spin–orbit coupling or phonons, as the bare bands' conductivity masses, averaged over each edge's carriers at 300 K", "program": "The DFT code and BoltzTraP2 26.3.1"}, "notes": ["A carrier's mass is the harmonic mean over directions.", "The distance to the next band is the least at one k-point, among the states within 0.1 eV of the edge.", "Values are capped at 50 mₑ. A heavier mass is only rough, and the interpolation's noise can make it far too light.", "Coordinates of k are in the reciprocal axes of the conventional cell.", "The remaining notes are on the crystal's structure and ground state.", "r²SCAN puts Cu's and Ag's filled d levels too high, so such a compound's gap is typically 0.6 to 1.1 eV too narrow, and can close."], "caution": "Some of these results are doubtful; see the notes after them.", "structure": {"cell": {"a": 20.968, "b": 3.983, "c": 5.85, "beta": 106.11}, "sites": [["Ag", "2a", 0, 0, 0], ["Ag", "2a", 0.2121, 0, 0.2053], ["Zn", "2a", 0.4121, 0, 0.4126], ["In", "2a", 0.6036, 0, 0.6119], ["In", "2a", 0.8095, 0, 0.8001], ["S", "2a", 0.1068, 0, 0.8678], ["S", "2a", 0.3171, 0, 0.0668], ["S", "2a", 0.5037, 0, 0.2748], ["S", "2a", 0.7065, 0, 0.4745], ["S", "2a", 0.9033, 0, 0.6208]], "relaxed_in": "r²SCAN", "starting_structure": "a calculated one, made by putting other elements into a structure from the Materials Project or the Crystallography Open Database and relaxing it with the learned potential PET-OMat"}, "values": {"electron_mass_mₑ": 0.16, "electron_masses_by_direction_mₑ": {"along b": 0.15, "at 23° from the normal to the bc plane": 0.16, "at 23° from c": 0.18}, "electron_density_of_states_mass_mₑ": 0.15, "effective_density_of_conduction_states_at_300_K_per_cm3": 1.5e+18, "conduction_bottom_at": "Γ", "distance_to_the_next_conduction_band_eV": 1.58, "hole_mass_mₑ": 0.78, "hole_masses_by_direction_mₑ": {"along b": 0.31, "along c": 1.7, "normal to the bc plane": "over 50"}, "hole_density_of_states_mass_mₑ": 1.9, "effective_density_of_valence_states_at_300_K_per_cm3": 6.4e+19, "valence_top_at": "zone-boundary point k = (1, 0, 0)", "distance_to_the_next_valence_band_eV": 0.35}, "ground_state": {"method": "r²SCAN", "program": "dft", "energy_above_hull_meV_per_atom": 21, "magnetic_order": "none"}, "notes_on_the_results": {"notes": ["The valence band comes within 0.02 eV of its top at Γ too.", "Holes, whose edge lies at the zone-boundary point k = (1, 0, 0): 0.31 mₑ along b, 1.69 along c and 100 normal to the bc plane, with a harmonic mean of 0.78. Their band comes within 0.02 eV of that edge at Γ, where the gap counts as direct. Their density-of-states mass, with all bands and valleys, is 1.87 mₑ. At the edge's own wavevector, the next band lies 0.45 eV lower. Among the states within 0.1 eV of the edge, that vertical distance falls to about 0.35 eV.", "The gap of these bands, 0.60 eV, is well under HSE06's with spin–orbit coupling, 1.24, so a light band's mass is probably too light."], "on_the_method": {"known_error": "These bands' gap is far from HSE06's, which our tests don't cover, and a light band's mass can then be off by a factor of two or more."}}, "run_times": {"this_property": ["r²SCAN single point with band energies (10 atoms, 96 k-points, bands at 64 k-points): 25 s on 4 vCPUs (AMD EPYC).", "r²SCAN single point with band energies, 5 runs (10 atoms, 96 k-points): from 19 s (bands at 153 k-points) to 35 s (bands at 320 k-points) on 16 vCPUs, summing to 2.1 min.", "BoltzTraP2, band interpolation and Boltzmann transport (10 atoms, 4 bands, 601 irreducible k-points): 30 s on 4 vCPUs (AMD EPYC).", "Together these used 38 vCPU-minutes."]}}